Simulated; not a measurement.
{"formula": "Ba2SrS3", "space_group": "P-3m1", "property": "Seebeck coefficient against doping and temperature", "of": {"carriers": "holes"}, "method": {"name": "Boltzmann equation at a constant relaxation time, on HSE06's bands with spin–orbit coupling, as our own script fitted them to its levels and r²SCAN's", "program": "The DFT code and BoltzTraP2 26.3.1", "known_error": "In our only tests with gaps over 1 eV in r²SCAN, on three oxides and TiCoSb, whose gaps reach 2.2 eV, it fell short of all 14 measured coefficients, typically by a third. Our checks add no k-points between the lines that a note describes, so a value can occasionally be off by several times what they show, above all where many bands cross near an edge, as in a supercell."}, "notes": ["Each mass is that of one parabolic band with as many holes and the same conductivity or Seebeck coefficient.", "The values without an axis are for grains of all orientations side by side.", "While one sign of carrier conducts, the coefficient depends on how the relaxation time changes with energy, and not on its length. The second set of values has scattering in proportion to the density of states, which in doped crystals missed measurements by more, nearly always falling short, and sometimes had the wrong sign.", "Doping only moves the Fermi level in the static crystal's bands, which is crude at 10²¹ per cm³. Phonon drag and polarons are left out, and whether the crystal can be so doped or so heated isn't calculated.", "The remaining notes are on the crystal's structure and ground state.", "The gap in r²SCAN+rVV10 is typically 20 to 30% too narrow, by our tests."], "values": {"net_doping_per_cm3": [1e+18, 1e+19, 1e+20, 1e+21], "seebeck_coefficient_microvolt_per_K": {"300 K": [557, 361, 182, 86], "600 K": [693, 495, 305, 155], "900 K": [771, 573, 377, 200]}, "seebeck_coefficient_with_scattering_by_density_of_states_microvolt_per_K": {"300 K": [475, 282, 113, 16], "600 K": [587, 390, 200, 56], "900 K": [660, 462, 268, 99]}, "seebeck_coefficient_by_axis_microvolt_per_K": {"a": {"300 K": [558, 362, 183, 89], "600 K": [694, 497, 307, 156], "900 K": [772, 574, 378, 200]}, "c": {"300 K": [556, 360, 182, 81], "600 K": [689, 492, 302, 153], "900 K": [769, 571, 376, 200]}}, "conductivity_over_relaxation_time_1e18_per_ohm_m_s": {"300 K": [0.03, 0.29, 2.8, 23], "600 K": [0.025, 0.25, 2.4, 21], "900 K": [0.021, 0.21, 2.0, 18]}, "conductivity_over_relaxation_time_by_axis_1e18_per_ohm_m_s": {"a": {"300 K": [0.029, 0.29, 2.8, 24], "600 K": [0.025, 0.25, 2.4, 22], "900 K": [0.021, 0.21, 2.1, 19]}, "c": {"300 K": [0.03, 0.3, 2.8, 22], "600 K": [0.025, 0.25, 2.4, 21], "900 K": [0.02, 0.2, 2.0, 18]}}, "fermi_level_below_the_valence_band_top_eV": {"300 K": [-0.09, -0.03, 0.04, 0.17], "600 K": [-0.26, -0.14, -0.02, 0.14], "900 K": [-0.47, -0.29, -0.11, 0.09]}, "conductivity_mass_in_electron_masses": {"300 K": [0.95, 0.96, 1.0, 1.2], "600 K": [1.1, 1.1, 1.2, 1.3], "900 K": [1.4, 1.4, 1.4, 1.5]}, "seebeck_mass_in_electron_masses": {"300 K": [1.6, 1.7, 1.8, 3.0], "600 K": [2.3, 2.4, 2.5, 3.2], "900 K": [2.9, 2.9, 2.9, 3.2]}, "highest_power_factor_over_relaxation_time_1e10_W_per_m_K2_s": {"300 K": 17, "600 K": 51, "900 K": 74}, "doping_at_that_power_factor_per_cm3": {"300 K": 1e+21, "600 K": 1e+21, "900 K": 1e+21}, "seebeck_coefficient_at_that_power_factor_microvolt_per_K": {"300 K": 86, "600 K": 155, "900 K": 200}, "with_a_coefficient_of_at_least_100_microvolt_per_K": {"highest_power_factor_over_relaxation_time_1e10_W_per_m_K2_s": {"300 K": 14}, "doping_at_that_power_factor_per_cm3": {"300 K": 6e+20}, "seebeck_coefficient_at_that_power_factor_microvolt_per_K": {"300 K": 100}}, "gap_of_these_bands_eV": 3.11}, "structure": {"cell": {"a": 4.427, "c": 10.878}, "sites": [["Ba", "2d", "1/3", "2/3", 0.3271], ["Sr", "1a", 0, 0, 0], ["S", "1b", 0, 0, 0.5], ["S", "2d", "1/3", "2/3", 0.8457]], "relaxed_in": "r²SCAN+rVV10", "starting_structure": "a calculated one from the Open Quantum Materials Database"}, "ground_state": {"method": "r²SCAN+rVV10", "program": "dft", "energy_above_hull_meV_per_atom": 12, "magnetic_order": "none"}, "notes_on_the_results": {"notes": ["The bands are r²SCAN's, corrected by a fit to HSE06's own levels at 55 k-points. Near the edges the fit misses a point that is left out of it by about 1 meV, on average.", "The bands have a gap of 3.11 eV, against a gap of 2.56 eV in r²SCAN with spin–orbit coupling.", "Within 0.3 eV of their top, the valence bands have maxima at Γ (one valley), at Γ (one valley, 0.02 eV lower) and at Γ (one valley, 0.15 eV lower).", "The sums count the calculated bands' states within 1.2 eV of the band edges, with BoltzTraP2's limit on the Fermi function's argument (fd._FD_XMAX) set to 60. For the second set, our script finds the mean squared velocity at each energy in bins of 0.005 meV, on up to eight randomly shifted k-meshes.", "BoltzTraP2 interpolated the bands from 579 k-points that symmetry leaves distinct, and misses further points near the edges by about 2 meV. The crystal's lattice planes lie up to 10.9 Å apart, so each k-point near a band edge was put on a line of 12 across the zone, at right angles to those planes. As a check, the sums were repeated with lines of half as many, and with a Fourier series that is smoother from one line to the next, each time with other random shifts. That changes the given tables of Seebeck coefficients and conductivities by 4% or less, with a coefficient's size taken as at least 86 μV/K and at most 500.", "The highest power factor is sought among the dopings of 10¹⁷ to 10²¹ per cm³ that give the coefficient the carriers' own sign, and leave the Fermi level within 0.5 eV of the gap. At 300, 600 and 900 K it is still rising at one of those limits. At 300 K its coefficient is under 100 μV/K in size, so the carriers' own conduction of heat would leave a poor thermoelectric."]}, "run_times": {"this_property": ["r²SCAN single point, 2 runs (6 atoms): 6 s (75 k-points) and 10 s (243 k-points) on 4 vCPUs (AMD EPYC).", "r²SCAN single point with band energies, 2 runs (6 atoms, 75 k-points): 6 s (bands at 11 k-points) and 12 s (bands at 58 k-points) on 4 vCPUs (AMD EPYC).", "r²SCAN+SOC single point with band energies, 3 runs (6 atoms, 75 k-points): from 6 s (bands at 31 k-points) to 16 s (bands at 132 k-points) on 16 vCPUs (AMD EPYC), summing to 37 s.", "r²SCAN+SOC single point with band energies, 3 runs (6 atoms, 75 k-points): from 9 s (bands at 8 k-points) to 14 s (bands at 13 k-points) on 4 vCPUs (AMD EPYC), summing to 34 s.", "Gaussian-process model of a hybrid's correction to the bands, 3 runs: 2 s each on 4 vCPUs (Intel Xeon), summing to 6 s.", "HSE06+SOC single point with band energies, 2 runs (6 atoms, 36 k-points, light settings): 63 s (bands at 20 k-points) and 70 s (bands at 28 k-points) on 16 vCPUs (AMD EPYC).", "r²SCAN+SOC single point with band energies, 2 runs (6 atoms, 75 k-points): 16 s (bands at 168 k-points) and 37 s (bands at 169 k-points) on 16 vCPUs (Intel Xeon).", "BoltzTraP2, band interpolation and Boltzmann transport, 3 runs (6 atoms, 10 bands): from 22 s (579 irreducible k-points) to 24 s (453 irreducible k-points) on 4 vCPUs (AMD EPYC), summing to 69 s.", "BoltzTraP2, band interpolation and search for valleys (6 atoms, 10 bands, 248 irreducible k-points): 4 s on 4 vCPUs (AMD EPYC).", "Together these used 69 vCPU-minutes."]}}